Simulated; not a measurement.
{"title": "On Fe(110) with an adatom, one Fe atom takes 2 Cl and then 2 py", "sort": "ligands on a metal's adatom", "process": "A model of a step in thermal atomic layer etching. Materials and reagents are varied systematically, so this pair needn't be a known or workable etch.", "surface": "Fe(110) with an adatom. The reacting atom is the added Fe. It starts with 4 Fe as neighbours.", "notation": "Each energy is that of its equation's right side less the left, so it's negative where energy is released. What isn't in square brackets is a gas. py is pyridine.", "series": [{"series": "On metals with an adatom, a metal atom takes 2 Cl and then 2 py", "what_changes": "the surface", "here": "Fe(110) with an adatom"}, {"series": "On Fe(110) with an adatom, one Fe atom takes 2 Cl and then 2 of a neutral base", "what_changes": "the ligand", "here": "py"}, {"series": "On Fe(110) with an adatom, one Fe atom takes 2 Cl and then one py after another", "what_changes": "their number", "here": 2}], "method": {"slab": "The slab was cut from the crystal at r²SCAN+rVV10's lattice, with 3 atomic layers, of which the lowest is held at the bulk's places. One further atom sits where the crystal would go on. For this record DFT relaxed all but the 25 held atoms of the slab's 76 (Fe₇₆), in a periodic cell of 14.27 by 12.36 Å at 55° (1.44 nm²) that is 25 Å high.", "dft": "Plane-wave PAW DFT in our DFT code, with a cutoff of 570 eV (around which the plane waves fade out), a 3×3 mesh of k-points centred on Γ, Gaussian smearing of 0.1 eV and a dipole correction. Each gas is one molecule in a box, at the same cutoff. Structures were converged on r²SCAN+rVV10's own forces, to 0.03 eV/Å unless a doubt says otherwise, by our optimiser, in which a learned potential only chooses the next point. Each energy is then a single point with a search for lower electronic states, magnetic ones included. That search keeps the metal's magnetic order.", "search": "Each changed surface was searched with the potential PET-MAD-S 1.6, learned from r²SCAN without spin, with D3(BJ) added, in 192 to 240 relaxations from random starts, short hot dynamics and ligands placed anew. The lowest forms were then annealed and ranked again by a second learned potential, for further starts. Only forms in which every ligand is whole and bonded to the reacting atom, and no other metal atom has moved by over 1.6 Å, were counted. Each ligand also had to be no more than 0.3 Å further from the adatom than from the terrace. Molecules' shapes and spins were searched with the learned potential OrbMol-v2. DFT relaxed the lowest one or few of each, and its own lowest is given. A lower form may exist.", "crystal": "The bulk crystal is Fe in the space group Im-3m, relaxed in r²SCAN+rVV10, with a 23×23×23 mesh of k-points."}, "known_errors": ["This sort of step hasn't been checked against measurements on surfaces.", "A search with twice the effort and another seed led DFT to a form of one of the changed surfaces over 0.1 eV lower in 11 of 46 repeated cases (by up to 1.33 eV). Those repeats were made without any deeper search. On halides, slabs with 1.5 to 2.1 times the atoms changed 12 cases' energies by 0.076 eV on average (2.1% of their mean size), and by at most 0.22. VASP, on the same structures and where it found the same total moments, changed 26 cases' energies by 0.035 eV on average (1.3% of their mean size), and by at most 0.18. A finer k-mesh changed 24 cases' energies by 0.007 eV on average (0.2% of their mean size), and by at most 0.08.", "Molecules and crystals passed our check of the changes between like cases, against measured or tabulated enthalpies, which include the vibrations that these energies lack. r²SCAN+rVV10's mean errors, with their shares of the enthalpies' mean size, were 0.17 eV (5%) for 19 sublimations of halides, 0.10 eV (9%) for 13 gaseous dimers and adducts, 0.31 eV (33%) for 9 gas reactions that each exchange two to four F for Cl (half of it from InF₃ alone) and 0.33 eV (35%) for 4 reactions that form gaseous acetylacetonates. In the first two groups its values mostly lie above the enthalpies. On r²SCAN+rVV10's structures the four shares were 4, 8, 50 and 52% in HSE06-D3(BJ); 11, 10, 39 and 46% in rev-vdW-DF2; 43, 42, 41 and 53% in RPBE; 4, 5, 35 and 24% in ωB97M-V.", "Energies are electronic ones, extrapolated to no smearing, with no zero-point, thermal or entropy terms and no spin–orbit coupling. They hold for this slab and coverage, and the slab's size wasn't varied for this case.", "These are differences between minima. No barrier was calculated, nor any decomposition of the ligands, and each gas is the one written molecule, though some would condense or form larger ones."], "values": [{"quantity": "energy of the whole removal from this site", "definition": "[the starting surface] + 2 HCl + 2 pyridine → [the surface without its Fe atom] + FeCl₂(py)₂ + H₂", "eV": {"r²SCAN+rVV10": -2.64, "rev-vdW-DF2": -2.26, "RPBE": -1.88}, "agreement": "The 2 methods with dispersion agree on the sign, and span 0.38 eV, or 14% of r²SCAN+rVV10's value. RPBE, without dispersion, has the same sign as r²SCAN+rVV10."}, {"quantity": "energy of the whole removal from the bulk crystal", "definition": "[one Fe atom's share of the bulk crystal] + 2 HCl + 2 pyridine → FeCl₂(py)₂ + H₂", "eV": {"r²SCAN+rVV10": -2.05, "rev-vdW-DF2": -1.42, "RPBE": -1.2}, "agreement": "The 2 methods with dispersion agree on the sign, and span 0.63 eV, or 31% of r²SCAN+rVV10's value. RPBE, without dispersion, has the same sign as r²SCAN+rVV10."}], "notes": ["DFT gave no minimum for the Fe atom with 2 Cl and 2 py on it. As it relaxed the proposed forms, a ligand was no longer bonded to the reacting atom. So the values that need it aren't given.", "In the search for the surface with 2 Cl and 1 py on its Fe atom, the learned potential met a form 0.68 eV below its own lowest, in which a ligand was no longer bonded to the reacting atom, and which DFT didn't calculate. That form was passed over, so the state may be metastable.", "In the surface with 2 Cl and 1 py on its Fe atom one py has a Bader charge of -1.1, so the surface has reduced it, and it's no longer a plain neutral donor."], "states": {"about": "All of these are r²SCAN+rVV10's, unless a key names another method. An atom's number is its place in the cell, and a bonded neighbour is any atom within about 1.3 times the sum of the covalent radii. Atoms' moments are Hirshfeld's. Where a molecule has no bound empty level, its LUMO is a state of its box. A d band's centre is taken from 10 eV below the Fermi level to 5 eV above. The dipole is the whole cell's, and is positive where its positive end is on top. Numbers differ from state to state. Positions are those of the reacting atom, its ligands and their bonded neighbours, or of the atoms around a vacancy, with the vacuum along +z.", "each": [{"state": "the starting surface", "formula": "Fe₇₆", "bonded_neighbours_Å": {"Fe76": "Fe63 2.33, Fe64 2.33, Fe59 2.61, Fe68 2.61"}, "bonds_that_tie_it_to_the_surface_Å": {"Fe76": [2.33, 2.33, 2.61, 2.61]}, "bader_charges_e": {"Fe76": 0.1}, "moments_muB": {"cell": 213.09, "Fe76": 3.38}, "work_function_eV": 4.7, "d_band_centres_from_the_fermi_level_eV": {"Fe76": -1.51}, "cell's_moment_by_method_muB": {"r²SCAN+rVV10": 213.1, "rev-vdW-DF2": 197.6, "RPBE": 199.4}, "dipole_e_Å": 0.22, "positions_Å": "Fe59 9.99 2.06 10.01; Fe63 8.53 4.04 9.91; Fe64 11.45 4.04 9.91; Fe68 9.99 6.02 10.01; Fe76 9.99 4.03 11.72"}, {"state": "the surface with 2 Cl and 1 py on its Fe atom", "formula": "Fe₇₆C₅H₅NCl₂", "other_starts_relaxed_by_dft_lie_higher_by_eV": [0.16, 0.26, 0.26], "bonded_neighbours_Å": {"Fe76": "N78 2.01, Cl89 2.29, Cl77 2.64, Fe63 2.38, Fe64 2.48, Fe59 2.55, Fe68 2.92"}, "bonds_that_tie_it_to_the_surface_Å": {"Fe76": [2.38, 2.48, 2.55, 2.92]}, "ligands'_bonds_to_metal_atoms_Å": ["Cl: Cl77–Fe58 2.64, Cl77–Fe62 2.50, Cl77–Fe63 2.41, Cl77–Fe76 2.64", "py: N78–Fe59 2.02, N78–Fe76 2.01, C79–Fe54 2.18, C80–Fe54 2.20, C81–Fe75 2.18, C82–Fe55 2.05, C83–Fe55 2.28", "Cl: Cl89–Fe68 2.45, Cl89–Fe76 2.29"], "rise_from_its_starting_place_Å": 0.16, "bader_charges_e": {"Fe76": 0.73, "Cl77": -0.67, "N78": -1.22, "Cl89": -0.65, "sum over the ligands": -2.47}, "moments_muB": {"cell": 211.28, "Fe76": 3.13, "Cl77": 0.15, "N78": -0.02, "Cl89": 0.16}, "work_function_eV": 4.15, "d_band_centres_from_the_fermi_level_eV": {"Fe76": -1.64}, "dipole_e_Å": 0.67}, {"state": "pyridine", "formula": "C₅H₅N", "bader_charges_e": {"N1": -1.24}}, {"state": "the surface without its Fe atom", "formula": "Fe₇₅", "other_starts_relaxed_by_dft_lie_higher_by_eV": [0.0, 0.0, 0.0], "moments_muB": {"cell": 209.74}, "work_function_eV": 4.97, "dipole_e_Å": 0.0}, {"state": "FeCl₂(py)₂", "formula": "FeC₁₀H₁₀N₂Cl₂", "bonded_neighbours_Å": {"Fe1": "N4 2.07, N15 2.07, Cl3 2.20, Cl2 2.20"}, "bader_charges_e": {"Fe1": 1.34, "Cl2": -0.69, "Cl3": -0.69, "N4": -1.32, "N15": -1.32}, "moments_muB": {"molecule": 4.0, "Fe1": 3.6, "Cl2": 0.18, "Cl3": 0.18}, "homo_lumo_gap_eV": {"r²SCAN+rVV10": 1.54}, "positions_Å": "Fe1 8.49 11.10 10.91; Cl2 6.42 10.64 10.28; Cl3 9.40 11.81 12.78; N4 9.59 9.43 10.37; C5 9.12 8.55 9.47; C6 9.84 7.45 9.06; C7 11.11 7.24 9.58; C8 11.60 8.14 10.51; C9 10.82 9.22 10.88; H10 8.12 8.75 9.11; H11 9.41 6.77 8.33; H12 11.70 6.38 9.27; H13 12.58 8.02 10.96; H14 11.15 9.95 11.62; N15 9.23 12.35 9.44; C16 10.33 13.09 9.65; C17 10.89 13.90 8.67; C18 10.28 13.96 7.42; C19 9.14 13.21 7.20; C20 8.64 12.42 8.23; H21 10.76 13.02 10.64; H22 11.77 14.48 8.90; H23 10.69 14.59 6.64; H24 8.63 13.23 6.25; H25 7.75 11.82 8.11"}, {"state": "HCl", "formula": "HCl", "bonded_neighbours_Å": {"H1": "Cl2 1.28"}, "bader_charges_e": {"H1": 0.29, "Cl2": -0.29}}, {"state": "H₂", "formula": "H₂", "bonded_neighbours_Å": {"H1": "H2 0.74"}, "bader_charges_e": {"H1": 0.0, "H2": 0.0}}]}, "run_times": ["r²SCAN+rVV10 relaxation in our DFT code, with the learned potential PET-OMat choosing the steps, 13 runs (75 to 100 atoms): 467 to 3,286 s each on 32 vCPUs (AMD EPYC, AMD EPYC 9755, Intel Xeon, Intel Xeon 6975P-C).", "r²SCAN+rVV10 single point in our DFT code, with a search for lower electronic states, 13 runs (75 to 100 atoms): 394 to 1,121 s each on 32 vCPUs (AMD EPYC, AMD EPYC 9755, Intel Xeon).", "rev-vdW-DF2 single point in our DFT code, with a search for lower electronic states, 3 runs (75 to 89 atoms): 385 to 463 s each on 32 vCPUs (Intel Xeon).", "RPBE single point in our DFT code, with a search for lower electronic states, 3 runs (75 to 89 atoms): 184 to 339 s each on 32 vCPUs (AMD EPYC, Intel Xeon).", "search for low forms with the learned potential PET-MAD and D3(BJ), 5 runs (75 to 100 atoms): 949 to 2,494 s each on 16 vCPUs (AMD EPYC, Intel Xeon).", "anneals by molecular dynamics, and relaxations with a learned potential, and not DFT, 3 runs (75 to 100 atoms): 36 to 78 s each on one shared H100.", "search for a molecule's low forms with the learned potential OrbMol-v2, 4 runs (2 to 25 atoms): 9 to 272 s each on 8 vCPUs (AMD EPYC, Intel Xeon).", "r²SCAN+rVV10 relaxation of a molecule in our DFT code, with the learned potential OrbMol-v2 choosing the steps, 4 runs (2 to 25 atoms): 10 to 784 s each on 16 vCPUs (AMD EPYC, Intel Xeon).", "r²SCAN+rVV10 single point of a molecule in our DFT code, with a search for lower electronic states, 3 runs (2 to 11 atoms): 37 to 74 s each on 8 vCPUs (AMD EPYC).", "rev-vdW-DF2 single point of a molecule in our DFT code, with a search for lower electronic states, 3 runs (2 to 11 atoms): 16 to 30 s each on 8 vCPUs (AMD EPYC).", "RPBE single point of a molecule in our DFT code, with a search for lower electronic states, 3 runs (2 to 11 atoms): 8 to 16 s each on 8 vCPUs (AMD EPYC).", "r²SCAN+rVV10 single point of a molecule in our DFT code, with a search for lower electronic states (25 atoms): 184 s on 16 vCPUs (AMD EPYC).", "rev-vdW-DF2 single point of a molecule in our DFT code, with a search for lower electronic states (25 atoms): 308 s on 16 vCPUs (Intel Xeon).", "RPBE single point of a molecule in our DFT code, with a search for lower electronic states (25 atoms): 233 s on 16 vCPUs (Intel Xeon).", "r²SCAN+rVV10 single point of the bulk crystal in our DFT code, with a search for lower electronic states (1 atoms): 4 s on 16 vCPUs (AMD EPYC).", "rev-vdW-DF2 single point of the bulk crystal in our DFT code, with a search for lower electronic states (1 atoms): 6 s on 16 vCPUs (AMD EPYC).", "RPBE single point of the bulk crystal in our DFT code, with a search for lower electronic states (1 atoms): 4 s on 16 vCPUs (AMD EPYC)."]}